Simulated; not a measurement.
{"fragment": "RhCl(PF3)2", "formula": "RhP2ClF6", "covered_by": "CO*, 12 in the cell, or 7.6 a nm²", "face": "Rh(111)", "about": "Part of a network of reactions for the thermal atomic layer deposition of Rh on itself. The slab was cut from the crystal at rev-vdW-DF2's lattice (a = 3.811 Å), and is 6.6 Å thick, with its lowest 50% of atoms held. In rev-vdW-DF2's tests of this slab with Cl, CO and an adatom, a finer k-mesh than the energies' moved an energy of adsorption by up to 0.01 eV (0.6%), a wider cell (where the site was the same) by 0.04 eV (2.1%), and more held layers by 0.06 eV (3.0%), where the percentages are of those energies' mean size. The clean slab has no moment in rev-vdW-DF2, but r²SCAN+rVV10 has a magnetic state that is 3 meV an atom lower, which isn't used.", "method": "Plane-wave PAW DFT in our DFT code. rev-vdW-DF2 made the structures and vibrations, from starts that learned potentials proposed, and r²SCAN+rVV10, optB88-vdW and RPBE are single points on those structures. optB88-vdW is close kin to rev-vdW-DF2, so their agreement shows little. RPBE has no dispersion, so it binds large fragments too weakly, to the slab and to each other. A star marks what is adsorbed. Energies are electronic, with no zero-point energy unless they say so. PET-MAD ran with D3 dispersion. The slab is Rh100, with its lowest 50 atoms held, in a cell of 1.57 nm² by 25 Å, with a dipole correction. Its k-mesh is 2×2 shifted for structures and 3×3 for energies, which are extrapolated from a Gaussian smearing of 0.2 eV. Each energy had a search for lower electronic states. rev-vdW-DF2's also tested for a magnet, and the other methods have spin only where it found one. In a bond or a structure the slab's atoms are marked (s) and the layer's (l), and z is from the slab's highest atom under the layer alone. Atoms count as bonded within 1.22 times the sum of their covalent radii plus 0.1 Å, and hollows of different stacking aren't told apart. Wavenumbers are with the slab held still, so by the reduced mass the stretch of a bond to one of its atoms is too low, by up to about half where that atom is much the lighter. The layer is held still too, so the stretch of a heavy atom's bond to one of its light atoms can be several times too low. The layer's copies are spectators, and whatever the equation names is added to them. Every structure has that same count, which stay whole on the slab but are arranged anew, and its energy is taken against the layer alone, as its own search arranged it, which needn't be the lowest way. What is added can squeeze the spectators into the rest of a small cell, which can cost more than on a wide face at this coverage. Only a metal atom that is added, bare or in a complex, may bond to spectators, and not if one of its ligands is their like. Any other bond to one counts as another species, and so as another step. Whether such a layer would form, or last at a process's temperature, isn't tested here.", "the_layer_alone_in_rev-vdW-DF2": {"copies_by_their_bonds": {"C to 3 Rh": 9, "C to 1 Rh": 3}}, "known_errors": ["Against 9 binding energies of H, O and small molecules on Ru, Rh and Ir, derived from measurements, the mean absolute error was 0.33 eV (29% of the mean size) in rev-vdW-DF2, 0.49 (43%) in r²SCAN+rVV10, 0.33 (29%) in optB88-vdW and 0.29 (25%) in RPBE. In rev-vdW-DF2, all of them were too strong. RPBE's error is mostly that of NH₃ and two alkanes, which it binds too weakly or not at all. In rev-vdW-DF2, 7 differences between them of over 0.2 eV (0.61 on average) were 25% off, and 100% had the right sign. So rev-vdW-DF2 missed our pass mark (0.2 eV and 25%, with differences under 50% off and 85% right in sign). Trends between faces are barely tested. No measured case had a halogen, a precursor or a large ligand, or was on Mo or a compound.", "In all 26 whole reactions that were checked against tabulated enthalpies (of metal halides, carbonyls and RuO₄), all four methods put the way from the gaseous precursor to the film too far uphill, by a mean 1.6 to 1.9 eV a molecule (47% to 57% of the mean size). Their spread doesn't show this error, and how it's shared among the steps is unknown.", "That check is of clean faces. Among spectators only two values were checked, water's binding among O on Ru and CO's barrier to burning among O on Rh (with 0.44 of a layer, against the measured 0.5), and the mean absolute error was 0.18 eV (20% of the mean size) in rev-vdW-DF2, 0.33 (37%) in r²SCAN+rVV10, 0.18 (21%) in optB88-vdW and 0.27 (30%) in RPBE. These are too few for a pass.", "A lower arrangement may exist. A fragment that is no step's reactant has seldom had such a start.", "Of 161 random states and tops on covered faces, a search twice as long from another seed found one lower by over 0.1 eV for 29 (18%), by 1.12 eV at most, and only a higher one for 25. It found one for 1 of the 2 that had none.", "In 14 random cases with no spin in the narrower cells, VASP's r²SCAN+rVV10 gave the saddles' heights over their two ends within 0.008 eV of this program's on average (1.0% of their mean size), and 0.04 eV at worst."], "search": "The learned potential PET-MAD relaxed 56 starts, and then 48 changes to the lowest. The starts brought the free molecule down onto the layer or into a hole in it, or took its poses from the clean face, so a lower form may lie behind a barrier. Some were set aside, as it broke up (2 starts). Another learned potential relaxed the lowest again. DFT relaxed 5 of the proposed structures.", "reaction": "RhCl(PF3)2(g) → RhCl(PF3)2*", "its_energy_eV": {"covered": {"rev-vdW-DF2": -2.56, "r²SCAN+rVV10": -3.13, "optB88-vdW": -2.79, "RPBE": 0.1, "range": "3.23 eV, 151% of their mean size (0.57 eV without RPBE)", "signs": "differ, but only by RPBE's"}, "clean": {"rev-vdW-DF2": -3.33, "r²SCAN+rVV10": -3.86, "optB88-vdW": -3.39, "RPBE": -1.48}}, "rise_from_the_clean_face_eV": {"rev-vdW-DF2": 0.76, "r²SCAN+rVV10": 0.74, "optB88-vdW": 0.61, "RPBE": 1.58, "range": "0.97 eV, 105% of their mean size (0.15 eV without RPBE)", "signs": "agree"}, "entrance": "PET-MAD pressed the molecule through the layer onto the slab and lifted it off in several ways, and DFT relaxed only the highest point of the lowest one or two, with the height of its centre held and springs that keep its bonds from stretching far, which can raise it. A point whose layer then moved by over 0.8 Å is passed over, so the easiest way in may be lower. It lay 4.8 Å from the slab, and at 0.29 eV against the free molecule in rev-vdW-DF2. It was still 1.7 Å above the layer there, so that energy probably comes from bending the molecule or rearranging the layer, which weren't told apart. It may be a real cost of getting ready to bind, or may be the search's. The layer moved by up to 0.5 Å in that relaxation, so a point further in may lie higher.", "in_rev-vdW-DF2": {"bonded": "Rh to 3 Rh; Cl to 1 Rh", "bonded_on_the_clean_face": "Rh to 3 Rh; Cl to 1 Rh; P to 1 Rh", "bonds_to_the_slab_Å": {"Rh1–Rh(s)": [2.58, 2.59, 2.68], "Cl2–Rh(s)": [2.37]}, "own_bonds_Å": {"Rh1–Cl2": 2.44, "Rh1–P4": 2.2, "F3–P4": 1.57, "P4–F5": 1.57, "P4–F6": 1.57, "Rh1–P8": 2.21, "F7–P8": 1.57, "P8–F9": 1.56, "P8–F10": 1.58}, "bader_charge_e": -0.01, "bader_charges_e": {"Rh1": 0.07, "Cl2": -0.35, "F3": -0.79, "P4": 2.48, "F5": -0.78, "F6": -0.79, "F7": -0.78, "P8": 2.5, "F9": -0.78, "F10": -0.8}, "work_function_eV": {"the_layer_alone": 6.87, "with_it": 6.54}, "wavenumbers_cm-1": "32 40 46 60 70 73 79 87 103 134 174 182 192 207 219 252 256 276 341 350 353 358 477 491 800 816 835 840 860 877", "to_the_nearest_spectators_Å": ["F9–O(l) 2.91", "F3–O(l) 2.92", "F6–O(l) 2.95"], "structure_Å": "Rh1 0.00 0.00 1.96; Cl2 -1.98 1.39 2.25; F3 -1.87 -2.39 3.13; P4 -0.44 -1.75 3.22; F5 -0.34 -1.62 4.78; F6 0.42 -3.06 3.04; F7 1.71 0.42 4.72; P8 1.37 1.05 3.33; F9 0.95 2.48 3.80; F10 2.84 1.35 2.85; Rh(s) -1.08 -0.99 -0.18; Rh(s) 1.59 -0.96 0.03; Rh(s) 0.30 1.39 -0.19; Rh(s) -2.39 1.37 -0.08; O(l) 2.88 4.26 2.53; O(l) -4.69 -1.84 2.62; O(l) -1.25 -5.48 2.99"}, "doubts": ["Some of these results are doubtful; see the notes after them."], "notes_on_the_results": {"doubts": ["On PET-MAD 12 of 64 starts of RhCl(PF3)2* on the clean face broke up, so it may split as it lands. Its state is only the lowest that stayed whole."]}, "run_times": ["a search for a fragment's layers with the learned potential PET-MAD (162 atoms): 3,281 s on 16 vCPUs (AMD EPYC).", "anneals by molecular dynamics, and relaxations with a learned potential, and not DFT (124 atoms): 139 s on one shared H100.", "relaxations with a learned potential, and not DFT, 2 runs (124 to 134 atoms): 2 to 3 s each on one shared H100.", "rev-vdW-DF2 relaxation of a slab in our DFT code, 9 runs (124 to 134 atoms): 182 to 708 s each on 16 vCPUs (AMD EPYC, Intel Xeon).", "rev-vdW-DF2 single point on a slab in our DFT code, with a search for lower electronic states, 4 runs (124 to 134 atoms): 147 to 2,150 s each on 16 vCPUs (Intel Xeon).", "a search for a fragment's poses with the learned potential PET-MAD (110 atoms): 782 s on 16 vCPUs (AMD EPYC).", "a search for a fragment's poses among spectators with the learned potential PET-MAD (134 atoms): 1,391 s on 16 vCPUs (Intel Xeon).", "r²SCAN+rVV10 single point on a slab in our DFT code, with a search for lower electronic states, 4 runs (124 to 134 atoms): 458 to 1,721 s each on 16 vCPUs (AMD EPYC, Intel Xeon).", "optB88-vdW single point on a slab in our DFT code, with a search for lower electronic states, 4 runs (124 to 134 atoms): 110 to 226 s each on 16 vCPUs (AMD EPYC).", "RPBE single point on a slab in our DFT code, with a search for lower electronic states, 4 runs (124 to 134 atoms): 93 to 200 s each on 16 vCPUs (AMD EPYC, Intel Xeon).", "rev-vdW-DF2 force constants of an adsorbate by finite differences in our DFT code, 2 runs (134 atoms): 1,363 to 2,657 s each on 16 vCPUs (Intel Xeon).", "rev-vdW-DF2 relaxation with a molecule's height held in our DFT code, with the learned potential PET-MAD choosing the steps, 2 runs (134 atoms): 763 to 966 s each on 16 vCPUs (AMD EPYC, Intel Xeon).", "a run of our DFT code that needed more memory, 2 runs (124 to 134 atoms): 629 to 838 s each on 16 vCPUs (AMD EPYC, Intel Xeon).", "rev-vdW-DF2 single point on a slab in our DFT code, with a search for lower electronic states, 2 runs (124 to 134 atoms): 577 to 852 s each on 32 vCPUs (AMD EPYC, Intel Xeon)."]}